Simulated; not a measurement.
{"series": "Guests making the same hops into vacancies of amorphous Cu₅₀Zr₅₀, in which only the guest changes", "guest": "Sb", "host": "amorphous Cu₅₀Zr₅₀", "what": "One Sb atom on a site of Cu or Zr, hopping into a vacancy of that site's element beside it. A real glass needn't diffuse by vacancies, which can close up, above all when it's warm.", "method": "Plane-wave PAW DFT in our DFT code, in neutral cells at the host's own lattice, with a Gaussian smearing of 0.1 eV and no vibrational terms. r²SCAN relaxed the atoms to about 0.025 eV/Å, and ran climbing-image elastic bands to 0.06, at the one k-point (¼, ¼, ¼) and without the program's default test that a top has only one unstable direction. Its energies are single points with a search for lower electronic states, on a shifted 2×2×2 mesh, with a smooth cutoff centred on 510 eV, and are extrapolated to no smearing. PBEsol and RPBE have the same structures, scaled to the host's volume in that functional, with no relaxation or search of their own, so a very low barrier can come out negative. They start from r²SCAN's state, or for a foreign guest from V to Ni afresh, with a moment on it.", "search": "The learned potential PET-MAD-S 1.6 tried 96 random vacancies, each with up to three of its nearest like atoms. 54 stayed open at both ends of a hop with a barrier, and each took its easiest such hop. r²SCAN ran 12 of them for the host's own atom, and these are among those that it confirmed. So they aren't a fair sample of all its sites, and probably favour that atom over a guest. A guest starts from that atom's band. The potential also relaxed three bowed paths for it, and r²SCAN ran the lowest that went another way, if that was about as low. Other neighbours' hops, and the vacancy's way back round the guest, weren't tried.", "definitions": "The substitution energy is that of exchanging a host atom for the guest, with both elements as reservoirs. It and the binding count from any lower state to which the host relaxed once its atom was put back (host_settled_by_eV). A vacancy's formation energy is against its own element too. The binding is positive where the guest makes the vacancy cheaper to form. The barrier is the path's top over its start. The activation over the host's own atom is the guest's barrier, less that atom's on the same hop and less the binding. An element's reference is its crystal, relaxed in each functional: rhombohedral Sb; face-centred cubic Cu; hexagonal close-packed Zr. A rate is (kT/h) exp(−barrier/kT), with that prefactor assumed, for a guest that is already at the start. It ignores the hop back, and so is no rate of diffusion. Neighbours lie within 0.45 Å of the sum of the two covalent radii. Charges and volumes are Bader's, and are null where the program warned of unstable basins at or beside the guest, and for Be, whose charges proved erratic. Moments are Hirshfeld's, and in a host that is otherwise no magnet a small one on the cell alone may be an artefact. atoms_near lists those within 3.6 Å of the guest, by their x, y and z from it in Å. band is at the one k-point, and gives each image's distance of the guest from its start in Å, and its energy in eV. Of the other bands, an unfinished one was usually stopped as too high, so its top is no saddle, and one to no well ends under 0.05 eV below its top. band's_warnings are the program's own codes. estimated_change_at_a_relaxed_volume_eV comes from the pressures and the bulk modulus, and isn't included in any value.", "lab_check": "This missed its check. In 14 cases in glasses of metals alone, changes between guests in the main method's mean activation over the host's own atom were set against those in measured activation energies of diffusion (Hahn et al., 1987; Dörner and Mehrer, 1991; Sharma et al., 1994; Faupel et al., 2003). They were off by a mean of 0.28 eV, or 99% of their measured size, and 3 of the 6 over 0.3 eV had the right sign. No barrier, binding, substitution energy or vacancy's energy was checked by itself.", "known_errors": "Sites differ, and one guest's barriers in one host scatter by a median 60% of their mean. A missed path leaves a barrier too high. Twice as many bowed paths from another seed moved 48 barriers by a mean of 0.000 eV (0.0% of their mean size). Going from the one k-point to the mesh moved 1309 barriers of voids and vacancies by a mean of 0.05 eV (5% of their mean size), and a 3×3×3 mesh then moved 16 voids' barriers by a mean of 0.02 eV (1% of their mean size). VASP's r²SCAN, on the same structures, differed from 23 barriers by a mean of 0.005 eV (0.5% of their mean size). The test of a top's order left 13 voids' barriers unchanged, 12 of them in metallic glasses. Three more, in trial cells of nitrides, gave no comparison, as the repeat found a lower start. No larger cell was tried.", "the_host": {"cells": "3 periodic cells with no surface, chosen from four or five for a low energy and no strong Bragg peak, though so small a cell can be partly ordered or demixed. Learned potentials quenched them from the melt (NEP89, under 1 GPa, at about 1 and 6 K/ps). The learned PET-MAD-S 1.6 annealed each briefly and kept whichever of 530 or more local disturbances, swaps of unlike atoms among them, lowered it, and r²SCAN relaxed it to about zero stress. Such a glass can still settle further, and a deposited film can be more porous, less pure or crystalline.", "atoms_in_a_cell": {"Cu": 50, "Zr": 50}, "in_r²SCAN_without_spin": {"density_g_cm3": 7.39, "one_cell's_rough_bulk_modulus_GPa": 120, "states_at_the_Fermi_level_per_eV_and_atom": 0.82}}, "over_the_hops": {"on_Cu_sites": {"substitution_energy_eV": {"count": 3, "mean": {"r²SCAN": -0.86, "PBEsol": -0.8, "RPBE": -0.7}, "r²SCAN's_range": [-1.41, -0.3], "r²SCAN's_standard_error": 0.32, "methods'_agreement_beyond_0.05_eV": {"on_each_member's_sign": {"agree": 3, "disagree": 0}, "on_each_pair's_order": {"agree": 3, "disagree": 0}}}, "binding_to_the_vacancy_eV": {"count": 2, "mean": {"r²SCAN": 0.42, "PBEsol": 0.41, "RPBE": 0.37}, "r²SCAN's_range": [0.12, 0.73], "r²SCAN's_standard_error": 0.3, "methods'_agreement_beyond_0.05_eV": {"on_each_member's_sign": {"agree": 2, "disagree": 0}, "on_each_pair's_order": {"agree": 1, "disagree": 0}}}, "barrier_eV": {"count": 1, "mean": {"r²SCAN": 2.03, "PBEsol": 1.92, "RPBE": 1.79}, "methods'_agreement_beyond_0.05_eV": {"on_each_member's_sign": {"agree": 1, "disagree": 0}}}, "activation_over_the_host's_own_atom_eV": {"count": 1, "mean": {"RPBE": 0.0}, "methods'_agreement_beyond_0.05_eV": {"on_each_member's_sign": {"agree": 0, "disagree": 1}}}}, "on_Zr_sites": {"substitution_energy_eV": {"count": 1, "mean": {"r²SCAN": -0.48, "PBEsol": -0.56, "RPBE": -0.39}, "methods'_agreement_beyond_0.05_eV": {"on_each_member's_sign": {"agree": 1, "disagree": 0}}}, "binding_to_the_vacancy_eV": {"count": 1, "mean": {"r²SCAN": 0.17, "PBEsol": 0.03, "RPBE": 0.1}, "methods'_agreement_beyond_0.05_eV": {"on_each_member's_sign": {"agree": 0, "disagree": 0, "too_close_to_tell": 1}}}, "barrier_eV": {"count": 1, "mean": {"r²SCAN": 0.47, "PBEsol": 0.49, "RPBE": 0.46}, "methods'_agreement_beyond_0.05_eV": {"on_each_member's_sign": {"agree": 1, "disagree": 0}}}, "activation_over_the_host's_own_atom_eV": {"count": 1, "mean": {"r²SCAN": 0.03, "PBEsol": 0.21, "RPBE": 0.07}, "methods'_agreement_beyond_0.05_eV": {"on_each_member's_sign": {"agree": 0, "disagree": 0, "too_close_to_tell": 1}}}}}, "hops": [{"hop": 1, "cell": 1, "between_sites_of": "Cu", "no_barrier": "From both sites the guest relaxed to within 1 Å of one place, so it makes no hop between them.", "substitution_energy_eV": {"r²SCAN": -0.3, "PBEsol": -0.3, "RPBE": -0.25}, "binding_to_the_vacancy_eV": {"r²SCAN": 0.73, "PBEsol": 0.69, "RPBE": 0.62}, "barrier_of_the_host's_own_atom_eV": {"r²SCAN": 0.57, "PBEsol": 0.59, "RPBE": 0.5}, "vacancy's_formation_energy_with_no_guest_eV": {"r²SCAN": 0.63, "PBEsol": 0.57, "RPBE": 0.49}, "in_r²SCAN": {"with_no_vacancy": {"distance_from_the_site_Å": 0.2, "neighbours": {"Cu": {"count": 4, "shortest_Å": 2.53, "mean_Å": 2.72}, "Zr": {"count": 6, "shortest_Å": 2.88, "mean_Å": 2.92}}, "charge_e": -1.1, "volume_Å³": 24.9, "moment_μB": 0.0}, "at_the_start": {"neighbours": {"Cu": {"count": 3, "shortest_Å": 2.76, "mean_Å": 2.88}, "Zr": {"count": 7, "shortest_Å": 2.84, "mean_Å": 3.06}}, "charge_e": null, "moment_μB": 0.0}}}, {"hop": 2, "cell": 1, "between_sites_of": "Zr", "barrier_eV": {"r²SCAN": 0.47, "PBEsol": 0.49, "RPBE": 0.46}, "end_over_start_eV": {"r²SCAN": -0.21, "PBEsol": -0.25, "RPBE": -0.21}, "substitution_energy_eV": {"r²SCAN": -0.48, "PBEsol": -0.56, "RPBE": -0.39}, "binding_to_the_vacancy_eV": {"r²SCAN": 0.17, "PBEsol": 0.03, "RPBE": 0.1}, "activation_over_the_host's_own_atom_eV": {"r²SCAN": 0.03, "PBEsol": 0.21, "RPBE": 0.07}, "barrier_of_the_host's_own_atom_eV": {"r²SCAN": 0.26, "PBEsol": 0.25, "RPBE": 0.29}, "vacancy's_formation_energy_with_no_guest_eV": {"r²SCAN": 2.32, "PBEsol": 2.31, "RPBE": 2.01}, "log10_of_the_hop's_rate_per_s": {"100 °C": {"r²SCAN": 6.6, "PBEsol": 6.3, "RPBE": 6.6, "spread": 0.3}, "400 °C": {"r²SCAN": 9.7, "PBEsol": 9.5, "RPBE": 9.7, "spread": 0.2}}, "in_r²SCAN": {"with_no_vacancy": {"distance_from_the_site_Å": 0.2, "neighbours": {"Cu": {"count": 5, "shortest_Å": 2.71, "mean_Å": 2.8}, "Zr": {"count": 7, "shortest_Å": 3.02, "mean_Å": 3.19}}, "charge_e": -0.8, "volume_Å³": 25.7, "moment_μB": 0.0}, "at_the_start": {"neighbours": {"Cu": {"count": 5, "shortest_Å": 2.74, "mean_Å": 2.79}, "Zr": {"count": 6, "shortest_Å": 3.05, "mean_Å": 3.19}}, "charge_e": -0.74, "volume_Å³": 27.6, "moment_μB": 0.0, "cell's_moment_μB": 0.7, "atoms_near": "Cu -1.55 -2.23 0.38; Cu -0.01 1.74 -2.13; Cu -1.04 2.04 1.57; Cu 1.84 1.61 1.43; Cu 0.58 -2.22 1.67; Zr 2.73 -1.25 0.56; Zr -2.99 0.40 0.57; Zr 0.35 -2.60 -1.74; Zr -1.12 -0.40 2.95; Zr 2.00 -0.05 -2.53; Cu -2.06 2.49 -0.93; Zr 0.34 3.42 -0.11; Cu 2.49 2.27 -1.13"}, "at_the_top": {"neighbours": {"Cu": {"count": 4, "shortest_Å": 2.6, "mean_Å": 2.71}, "Zr": {"count": 3, "shortest_Å": 2.96, "mean_Å": 3.02}}, "charge_e": -0.53, "volume_Å³": 28.6, "moment_μB": 0.0, "cell's_moment_μB": 0.6, "atoms_near": "Cu 1.04 2.12 -1.10; Cu -0.64 -1.97 1.72; Cu -1.11 2.46 0.26; Cu 0.10 -1.17 -2.55; Zr 1.20 -2.67 -0.40; Zr -2.26 0.52 1.89; Zr 2.81 0.00 -1.33; Cu -2.08 0.00 -2.80; Cu -0.20 2.12 2.78; Cu 0.93 0.93 -3.30"}, "moving_most_across_the_top": "the guest", "at_the_end": {"neighbours": {"Cu": {"count": 5, "shortest_Å": 2.57, "mean_Å": 2.78}, "Zr": {"count": 6, "shortest_Å": 3.0, "mean_Å": 3.13}}, "charge_e": -0.77, "volume_Å³": 25.8, "moment_μB": 0.0}, "jump_Å": 3.02, "neighbours_left_behind": 8, "other_atoms_that_moved_over_1_Å": [], "band": [[0.0, 0.0], [0.4, 0.16], [1.5, 0.49], [2.4, 0.35], [2.8, 0.24], [2.9, 0.11], [3.0, -0.06]], "moved_with_spin": false, "rise_in_the_cell's_pressure_from_start_to_top_GPa": 0.09, "estimated_change_at_a_relaxed_volume_eV": {"barrier": 0.0}}}, {"hop": 3, "cell": 2, "between_sites_of": "Cu", "barrier_eV": {"r²SCAN": 2.03, "PBEsol": 1.92, "RPBE": 1.79}, "end_over_start_eV": {"r²SCAN": -0.01, "PBEsol": -0.09, "RPBE": 0.0}, "substitution_energy_eV": {"r²SCAN": -1.41, "PBEsol": -1.32, "RPBE": -1.18}, "binding_to_the_vacancy_eV": {"r²SCAN": 0.12, "PBEsol": 0.14, "RPBE": 0.11}, "activation_over_the_host's_own_atom_eV": {"r²SCAN": 0.06, "PBEsol": -0.06, "RPBE": 0.0}, "barrier_of_the_host's_own_atom_eV": {"PBEsol": 1.83}, "vacancy's_formation_energy_with_no_guest_eV": {"PBEsol": 1.41, "RPBE": 1.33}, "log10_of_the_hop's_rate_per_s": {"100 °C": {"r²SCAN": -14.5, "PBEsol": -13.0, "RPBE": -11.3, "spread": 3.2}, "400 °C": {"r²SCAN": -2.1, "PBEsol": -1.2, "RPBE": -0.3, "spread": 1.8}}, "in_r²SCAN": {"with_no_vacancy": {"distance_from_the_site_Å": 0.1, "neighbours": {"Cu": {"count": 1, "shortest_Å": 2.7, "mean_Å": 2.7}, "Zr": {"count": 9, "shortest_Å": 2.9, "mean_Å": 2.98}}, "charge_e": -1.66, "volume_Å³": 28.1, "moment_μB": 0.0, "cell's_moment_μB": 2.1}, "at_the_start": {"neighbours": {"Cu": {"count": 1, "shortest_Å": 2.68, "mean_Å": 2.68}, "Zr": {"count": 9, "shortest_Å": 2.9, "mean_Å": 2.97}}, "charge_e": -1.75, "volume_Å³": 28.9, "moment_μB": 0.0, "cell's_moment_μB": 1.3}, "at_the_top": {"neighbours": {"Zr": {"count": 8, "shortest_Å": 2.79, "mean_Å": 3.1}}, "charge_e": -1.31, "volume_Å³": 30.9, "moment_μB": 0.0, "cell's_moment_μB": 0.4}, "moving_most_across_the_top": "the guest", "at_the_end": {"neighbours": {"Cu": {"count": 2, "shortest_Å": 2.65, "mean_Å": 2.89}, "Zr": {"count": 9, "shortest_Å": 2.84, "mean_Å": 3.03}}, "charge_e": -1.5, "volume_Å³": 28.4, "moment_μB": 0.0, "cell's_moment_μB": 1.2}, "jump_Å": 3.42, "neighbours_left_behind": 6, "other_atoms_that_moved_over_1_Å": ["Zr 1.3"], "band": [[0.0, 0.0], [0.0, 0.03], [0.1, 0.18], [0.6, 0.91], [1.1, 1.64], [1.9, 2.08], [2.5, 1.72], [3.0, 0.82], [3.2, 0.4], [3.3, 0.14], [3.4, 0.05]], "moved_with_spin": false, "rise_in_the_cell's_pressure_from_start_to_top_GPa": 0.4, "estimated_change_at_a_relaxed_volume_eV": {"barrier": -0.01}}}, {"hop": 4, "cell": 3, "between_sites_of": "Cu", "no_barrier": "The guest hardly rests at its start, as its path rises by under 0.05 eV, on the band or in the single points.", "no_binding": "The pair falls from its start with hardly any barrier, so that is no resting place.", "substitution_energy_eV": {"r²SCAN": -0.88, "PBEsol": -0.78, "RPBE": -0.67}, "barrier_of_the_host's_own_atom_eV": {"r²SCAN": 0.12, "PBEsol": 0.07, "RPBE": 0.08}, "in_r²SCAN": {"with_no_vacancy": {"distance_from_the_site_Å": 0.2, "neighbours": {"Cu": {"count": 3, "shortest_Å": 2.52, "mean_Å": 2.62}, "Zr": {"count": 7, "shortest_Å": 2.81, "mean_Å": 2.96}}, "charge_e": -1.32, "volume_Å³": 25.7, "moment_μB": 0.0, "cell's_moment_μB": 1.7}, "at_the_start": {"neighbours": {"Cu": {"count": 2, "shortest_Å": 2.88, "mean_Å": 2.89}, "Zr": {"count": 7, "shortest_Å": 2.85, "mean_Å": 2.96}}, "charge_e": -1.38, "volume_Å³": 28.8, "moment_μB": 0.0, "cell's_moment_μB": 0.5}}}], "run_times": ["r²SCAN relaxations and elastic bands in our DFT code, for a hop into a vacancy, 6 runs (99 atoms): 26 to 50 s each on one H100.", "searches for lower electronic states, and single points in r²SCAN, PBEsol and RPBE, in our DFT code, 6 runs (99 to 100 atoms): 63 to 304 s each on one H200.", "a search for paths on the learned potential PET-MAD-S 1.6, 4 runs (99 atoms): 227 to 807 s each on 4 vCPUs (AMD EPYC).", "searches for lower electronic states, and single points in r²SCAN, PBEsol and RPBE, in our DFT code, 9 runs (99 to 100 atoms): 46 to 304 s each on one H100.", "r²SCAN relaxations in our DFT code, of a guest on the host's site, 4 runs (100 atoms): 230 to 287 s each on 8 vCPUs (AMD EPYC 9755, Intel Xeon 6975P-C).", "r²SCAN relaxations and elastic bands in our DFT code, for a hop into a vacancy, 2 runs (99 atoms): 30 to 34 s each on one H200.", "r²SCAN relaxation of an element's crystal in our DFT code, 3 runs (1 to 2 atoms): 9 to 18 s each on 8 vCPUs (AMD EPYC).", "PBEsol relaxation of an element's crystal in our DFT code, 3 runs (1 to 2 atoms): 7 to 12 s each on 8 vCPUs (AMD EPYC).", "RPBE relaxation of an element's crystal in our DFT code, 3 runs (1 to 2 atoms): 8 to 16 s each on 8 vCPUs (AMD EPYC)."]}